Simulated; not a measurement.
{"material": "amorphous Pr₀.₈B₀.₂O₁.₅ on monolayer WS₂", "family": "amorphous insulators on monolayer channels", "design": {"channel": "WS2", "host": "Pr", "guest": "B", "share": 0.2, "nitrogen": 0}, "what": "one cell of amorphous Pr₀.₈B₀.₂O₁.₅", "formula": "Pr32B8O60", "method": "Quenched from the melt with the learned potential PET-MAD, which also gave the vibrations, and relaxed with its cell in r²SCAN (our DFT code). The gap with vibrations is from one snapshot, so its difference from the gap at rest is noisy. A gap is at Γ. It passes over one filled level for every 20 anions, and up to as many empty ones that are spread over fewer than ten atoms. The optical permittivity is from r²SCAN in VASP.", "check_against_measurements": {"summary": "This method failed its check, against 20 barriers for holes by photoemission on MoS₂ and WS₂ of one or more layers. A change of insulator was 1.31 eV off (root mean square), where 0.5 was allowed and predicting no change gives 1.28. The values were 1.0 eV off, and the worst, one each of TiO₂ and ZnO, 2.5 eV. Three changes of channel on silica were 0.95 eV off, against 0.57. Six conduction edges by internal photoemission were from 0.4 eV too low to 1.4 eV too high. These figures are from before hydrogen was tethered to the anions in the melt. The channel's gap, which the barrier for electrons subtracts, is unchecked, as are the density, the permittivity and the bonds.", "properties": {}}, "known_limit": "Where our DFT code holds a lanthanide's 4f shell in the core, it uses pslibrary's PAW files with an added f projector. That projector was set by agreement with VASP, so a repeat in VASP isn't wholly independent.", "caveats": ["The learned potential treated Pr as La. DFT has Pr with its 4f shell in the core, so the edges leave out any 4f levels.", "By our own rule, a cell is partly crystallised if its cations' strongest Bragg peak is over half a perfect crystal's. Glassy ones have 0.15 to 0.4 of it, and some lie between.", "The hybrid's gaps of these glasses can miss those of real films by about 2 eV either way. Silica's is 9.9 eV against a measured 8.9 (Afanas'ev and Stesmans, 2000)."], "quench_ps": 13.8, "partly_crystallised": false, "density_g_cm3": 5.852, "optical_permittivity_zz": 3.873, "gap_ev": {"r2scan": 4.106, "hse06": 5.05, "dielectric_dependent_pbe0": 5.859, "dielectric_dependent_pbe0_with_vibrations": 5.622}, "cations": {"B": {"anions_around": 3.0, "median_bond_angstrom": 1.375}, "Pr": {"anions_around": 6.688, "median_bond_angstrom": 2.459}}, "largest_force_left_ev_angstrom": 0.035, "structure_from_learned_potential": {"lattice_angstrom": [[11.685, 0.0, 0.0], [0.0, 11.685, 0.0], [0.0, 0.0, 11.685]], "sites_fractional": [["Pr", 0.6214, 0.4001, 0.1633], ["Pr", 0.6901, 0.6521, 0.5448], ["O", 0.2635, 0.693, 0.235], ["B", 0.2862, 0.3328, 0.9701], ["B", 0.9521, 0.0903, 0.3508], ["O", 0.092, 0.8522, 0.467], ["Pr", 0.8664, 0.0403, 0.8401], ["B", 0.7131, 0.9307, 0.2847], ["O", 0.5652, 0.5036, 0.6097], ["O", 0.7983, 0.5601, 0.697], ["Pr", 0.1638, 0.5354, 0.8788], ["O", 0.8438, 0.6314, 0.0703], ["Pr", 0.4694, 0.6176, 0.2784], ["Pr", 0.1012, 0.178, 0.1025], ["O", 0.0342, 0.6487, 0.7762], ["O", 0.9306, 0.5397, 0.2994], ["O", 0.6731, 0.2958, 0.3533], ["Pr", 0.8651, 0.3624, 0.3589], ["O", 0.4078, 0.7833, 0.6992], ["O", 0.8129, 0.3424, 0.1526], ["Pr", 0.3736, 0.5787, 0.5823], ["Pr", 0.9666, 0.4681, 0.1079], ["Pr", 0.5114, 0.552, 0.9033], ["O", 0.2212, 0.9991, 0.7303], ["O", 0.169, 0.9743, 0.0578], ["O", 0.7667, 0.9069, 0.18], ["O", 0.8955, 0.6852, 0.4905], ["O", 0.3407, 0.96, 0.2748], ["Pr", 0.9926, 0.2154, 0.6236], ["O", 0.6719, 0.0272, 0.9013], ["Pr", 0.8388, 0.6761, 0.8669], ["O", 0.6157, 0.3845, 0.8866], ["B", 0.2192, 0.3021, 0.5443], ["O", 0.3435, 0.4165, 0.9114], ["B", 0.3735, 0.7523, 0.808], ["Pr", 0.8969, 0.8893, 0.541], ["Pr", 0.3008, 0.0346, 0.9095], ["Pr", 0.6833, 0.1239, 0.4869], ["O", 0.5111, 0.7987, 0.197], ["Pr", 0.9892, 0.5421, 0.616], ["O", 0.1755, 0.356, 0.009], ["O", 0.8704, 0.3608, 0.5597], ["Pr", 0.5105, 0.357, 0.4485], ["Pr", 0.9818, 0.8933, 0.0933], ["Pr", 0.7771, 0.1423, 0.1536], ["Pr", 0.8033, 0.6863, 0.2579], ["O", 0.0384, 0.3164, 0.2329], ["O", 0.3319, 0.6409, 0.8164], ["O", 0.0536, 0.3879, 0.7499], ["O", 0.3328, 0.224, 0.9881], ["O", 0.4636, 0.1538, 0.4179], ["O", 0.0291, 0.9399, 0.7002], ["O", 0.3587, 0.5077, 0.4042], ["O", 0.629, 0.7327, 0.8899], ["O", 0.8788, 0.8612, 0.927], ["O", 0.7361, 0.8674, 0.3812], ["O", 0.6583, 0.5518, 0.33], ["Pr", 0.7124, 0.3779, 0.7056], ["B", 0.2014, 0.6293, 0.1544], ["O", 0.9472, 0.4544, 0.9076], ["O", 0.5993, 0.2106, 0.0992], ["Pr", 0.5497, 0.1934, 0.9116], ["O", 0.8852, 0.284, 0.8034], ["O", 0.1501, 0.5336, 0.1971], ["O", 0.177, 0.6345, 0.5579], ["O", 0.3266, 0.3389, 0.574], ["Pr", 0.5838, 0.9003, 0.7417], ["Pr", 0.4815, 0.8983, 0.407], ["O", 0.9965, 0.0754, 0.4581], ["O", 0.7434, 0.8136, 0.6566], ["O", 0.5902, 0.2474, 0.6107], ["O", 0.1318, 0.3693, 0.5008], ["O", 0.9834, 0.7777, 0.2468], ["O", 0.2399, 0.1831, 0.2489], ["O", 0.4398, 0.3506, 0.2491], ["O", 0.3837, 0.8254, 0.899], ["O", 0.4946, 0.7068, 0.4676], ["O", 0.0079, 0.0497, 0.2557], ["Pr", 0.0836, 0.6729, 0.3704], ["Pr", 0.3931, 0.1211, 0.6056], ["O", 0.0704, 0.1083, 0.8093], ["O", 0.5598, 0.9878, 0.5699], ["O", 0.5224, 0.5587, 0.0887], ["O", 0.1863, 0.6676, 0.0454], ["Pr", 0.1879, 0.0279, 0.3868], ["O", 0.3168, 0.9461, 0.516], ["Pr", 0.6117, 0.8714, 0.035], ["Pr", 0.1977, 0.8227, 0.6272], ["Pr", 0.3228, 0.8469, 0.1164], ["B", 0.1057, 0.0169, 0.747], ["O", 0.4541, 0.0708, 0.7876], ["O", 0.8278, 0.0807, 0.6344], ["O", 0.8497, 0.1471, 0.3436], ["O", 0.923, 0.0898, 0.0313], ["B", 0.9606, 0.3724, 0.8243], ["O", 0.6365, 0.0203, 0.2882], ["O", 0.452, 0.0043, 0.0457], ["Pr", 0.228, 0.3749, 0.3035], ["Pr", 0.4375, 0.1421, 0.2154], ["O", 0.1971, 0.184, 0.5487]]}, "structure_after_r2scan": {"lattice_angstrom": [[11.408, -0.247, 0.027], [-0.247, 11.704, -0.258], [0.027, -0.258, 11.818]], "sites_fractional": [["Pr", 0.6236, 0.3985, 0.1775], ["Pr", 0.6956, 0.6528, 0.5428], ["O", 0.2706, 0.6941, 0.2398], ["B", 0.2712, 0.3265, 0.9666], ["B", 0.9505, 0.0915, 0.3478], ["O", 0.0902, 0.8582, 0.4666], ["Pr", 0.8687, 0.0323, 0.8384], ["B", 0.717, 0.9322, 0.2817], ["O", 0.5642, 0.5057, 0.6038], ["O", 0.7995, 0.569, 0.6989], ["Pr", 0.1658, 0.532, 0.8786], ["O", 0.845, 0.6245, 0.0709], ["Pr", 0.4723, 0.624, 0.2811], ["Pr", 0.1092, 0.1754, 0.1054], ["O", 0.0436, 0.6541, 0.7828], ["O", 0.9339, 0.5434, 0.2957], ["O", 0.6779, 0.3007, 0.3554], ["Pr", 0.8769, 0.3647, 0.3593], ["O", 0.3949, 0.7845, 0.7023], ["O", 0.8172, 0.3422, 0.1546], ["Pr", 0.3785, 0.5922, 0.5814], ["Pr", 0.9745, 0.463, 0.1088], ["Pr", 0.5071, 0.5429, 0.9165], ["O", 0.2192, 0.0097, 0.7329], ["O", 0.169, 0.9687, 0.0545], ["O", 0.7681, 0.9093, 0.1756], ["O", 0.8997, 0.684, 0.491], ["O", 0.3366, 0.9564, 0.2761], ["Pr", 0.9865, 0.2196, 0.6236], ["O", 0.6708, 0.0262, 0.8948], ["Pr", 0.842, 0.6684, 0.877], ["O", 0.6128, 0.3822, 0.8799], ["B", 0.2174, 0.2925, 0.5398], ["O", 0.3349, 0.4061, 0.9086], ["B", 0.369, 0.7439, 0.8088], ["Pr", 0.8938, 0.896, 0.5364], ["Pr", 0.3038, 0.0231, 0.9107], ["Pr", 0.6861, 0.1331, 0.4848], ["O", 0.5145, 0.7986, 0.1902], ["Pr", 0.991, 0.5498, 0.6209], ["O", 0.1595, 0.3537, 0.0058], ["O", 0.8668, 0.3625, 0.5583], ["Pr", 0.5103, 0.3605, 0.4517], ["Pr", 0.9771, 0.8988, 0.0955], ["Pr", 0.78, 0.1455, 0.1552], ["Pr", 0.8083, 0.6869, 0.253], ["O", 0.0395, 0.3149, 0.2327], ["O", 0.3445, 0.6266, 0.8106], ["O", 0.0525, 0.3949, 0.7473], ["O", 0.3117, 0.2175, 0.9869], ["O", 0.4671, 0.146, 0.4188], ["O", 0.024, 0.9391, 0.7002], ["O", 0.3642, 0.5102, 0.4056], ["O", 0.6249, 0.7194, 0.8969], ["O", 0.8682, 0.8595, 0.9305], ["O", 0.7447, 0.8712, 0.3738], ["O", 0.6581, 0.5574, 0.3331], ["Pr", 0.7087, 0.3857, 0.7024], ["B", 0.2113, 0.62, 0.1614], ["O", 0.9489, 0.4618, 0.9085], ["O", 0.5999, 0.2077, 0.1028], ["Pr", 0.5558, 0.1926, 0.9154], ["O", 0.875, 0.2933, 0.7978], ["O", 0.1598, 0.5255, 0.2066], ["O", 0.1753, 0.6392, 0.5523], ["O", 0.3282, 0.335, 0.5642], ["Pr", 0.5784, 0.9074, 0.7314], ["Pr", 0.4815, 0.905, 0.4049], ["O", 0.9889, 0.0737, 0.4545], ["O", 0.7381, 0.8216, 0.6508], ["O", 0.5849, 0.2521, 0.608], ["O", 0.1288, 0.3543, 0.4949], ["O", 0.9925, 0.7807, 0.2409], ["O", 0.2402, 0.1783, 0.2568], ["O", 0.4395, 0.342, 0.2582], ["O", 0.3688, 0.8173, 0.9016], ["O", 0.5001, 0.7189, 0.4727], ["O", 0.0066, 0.0494, 0.2532], ["Pr", 0.0857, 0.6779, 0.3677], ["Pr", 0.3959, 0.1268, 0.6088], ["O", 0.0596, 0.1225, 0.792], ["O", 0.5624, 0.9949, 0.5678], ["O", 0.5183, 0.5427, 0.1022], ["O", 0.1982, 0.648, 0.0516], ["Pr", 0.1871, 0.0278, 0.3911], ["O", 0.318, 0.9496, 0.5191], ["Pr", 0.6182, 0.8709, 0.0285], ["Pr", 0.1938, 0.8308, 0.6256], ["Pr", 0.3222, 0.8421, 0.116], ["B", 0.1013, 0.0265, 0.7413], ["O", 0.4563, 0.0733, 0.7867], ["O", 0.8252, 0.0813, 0.6337], ["O", 0.8522, 0.154, 0.3412], ["O", 0.9252, 0.0925, 0.0288], ["B", 0.9569, 0.3798, 0.822], ["O", 0.6403, 0.0202, 0.2917], ["O", 0.4532, 0.9988, 0.0454], ["Pr", 0.2325, 0.3733, 0.3106], ["Pr", 0.4388, 0.1372, 0.2216], ["O", 0.1934, 0.1761, 0.5535]]}, "run_times": ["r²SCAN and HSE06 on the channel in our DFT code, 2 runs (3 to 12 atoms): 22 to 28 s each on 16 vCPUs (AMD EPYC, Intel Xeon).", "melt, quench and vibrations of the glass with PET-MAD, 6 runs (100 atoms): 1,497 to 2,666 s each on 4 vCPUs (AMD EPYC).", "r²SCAN relaxation of the glass in our DFT code, 6 runs (100 atoms): 175 to 558 s each on 16 vCPUs (AMD EPYC).", "levels of the glass in our DFT code, once with HSE06 and twice with dielectric-dependent PBE0, 6 runs (100 atoms): 219 to 493 s each on 16 vCPUs (AMD EPYC, Intel Xeon).", "melt and quench of the film with PET-MAD, 16 runs (122 atoms): 858 to 2,752 s each on 4 vCPUs (AMD EPYC, Intel Xeon).", "relaxation of the sheet on the film with PET-MAD and D3, 16 runs (158 atoms): 400 to 830 s each on 4 vCPUs (AMD EPYC).", "r²SCAN+rVV10 relaxation of the stack in our DFT code, 16 runs (158 atoms): 98 to 205 s each on 16 vCPUs (AMD EPYC, Intel Xeon)."]}